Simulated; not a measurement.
{"formula": "Ca2PtGe3", "space_group": "Fmmm", "property": "orbital make-up of the electronic states", "method": {"name": "r²SCAN, with Löwdin's projections of the states", "program": "our DFT code", "known_error": "In our tests on 61 crystals, our DFT code and VASP agreed within 0.05 eV on a centre and 1 point on a share nine times in ten, but another choice of orbitals often changes a share by 10 to 60% of itself, and typically moves a centre by 0.1 eV, or by 0.3 for an early metal's d and 0.7 for a metal's p."}, "notes": ["Our DFT code projects the states on free atoms' orbitals, made orthogonal by Löwdin's method, and our own script averages over energy, so counts and shares are approximate.", "A shell's centre is the mean energy of the middle 80% of its filled states, over all its element's atoms, and its marks are the means around their 10% and 90% points. Its count includes its share of the bonds, so a formally empty shell has one too.", "Energies are from the Fermi level, and states are counted down to −12 eV, or −17 for Ge 4s and Ge 4p. A shell may have gaps between its marks, so its centre is a mean and needn't be a level. Weight in a distant band can pull a mark far out, and the centre too.", "Densities of states are of both spins, and are converged to about 5%, except beside narrow peaks and in dips. Those at the Fermi level are averaged over about 0.1 eV, so beside a steep edge they take in its tail.", "The rest of the states lies in shells that aren't named, such as most elements' outer s, or in no orbital, as between the atoms. Most metals' empty p shells aren't projected on, so their neighbours' counts and shares take in part of that weight.", "The empty d shell of Ca is projected on for the shares, and not for the counts.", "The d shell of Ca is wide enough to take in part of the neighbours' states, so its weight at the Fermi level can be too high.", "These states are calculated without spin–orbit coupling, which would split Pt 5d."], "values": {"filled_shells": {"Pt 5d": {"electrons_per_atom": 9.2, "centre_eV": -3.35, "lower_mark_eV": -4.9, "upper_mark_eV": -1.7}, "Ge 4s": {"electrons_per_atom": 1.5, "centre_eV": -8.85, "lower_mark_eV": -11.3, "upper_mark_eV": -3.2}, "Ge 4p": {"electrons_per_atom": 3.3, "centre_eV": -3.02, "lower_mark_eV": -7.2, "upper_mark_eV": -0.6}}, "states_at_the_fermi_level_per_eV_per_atom": 0.34, "mean_states_per_eV_per_atom_in_ranges_from_the_fermi_level": {"−1.5 to 0 eV": 0.47, "−0.3 to 0 eV": 0.39, "0 to 0.3 eV": 0.29, "0 to 1.5 eV": 0.26}, "shares_at_the_fermi_level_percent": {"Ge 4p": 54, "Ca 3d": 25, "Pt 5d": 11, "Ge 4s": 1, "the rest": 8}, "states_at_the_fermi_level_per_eV_per_atom_of_its_element": {"Ca 3d": 0.25, "Pt 5d": 0.23, "Ge 4s": 0.008, "Ge 4p": 0.36}}, "structure": {"cell": {"a": 8.436, "b": 8.592, "c": 14.608}, "sites": [["Ca", "8f", 0.25, 0.25, 0.25], ["Ca", "8h", 0, 0.2426, 0], ["Pt", "8i", 0, 0, 0.167], ["Ge", "8i", 0, 0, 0.3323], ["Ge", "16n", 0.249, 0, 0.084]], "relaxed_in": "r²SCAN", "starting_structure": "a calculated one from the Alexandria database"}, "ground_state": {"method": "r²SCAN", "program": "our DFT code", "energy_above_hull_meV_per_atom": 11, "magnetic_order": "none"}, "notes_on_the_results": {"notes": ["Within 1.5 eV of the Fermi level the density of states, per eV and atom and averaged over about 0.1 eV, is highest (0.76) at −1.35 eV. It stays above half of that from −2.53 to −1.02 eV, which reaches beyond those 1.5 eV. Within 1.5 eV of the Fermi level it is lowest (0.12) at +0.75 eV.", "The remaining notes are on the crystal's structure and ground state.", "The crystal lies 11 meV per atom above another structure of this formula, one from OQMD in space group P6/mmm."]}, "run_times": {"this_property": ["Our DFT code, r²SCAN single point with density of states, 2 runs (12 atoms, 7×7×7 k-mesh, 12×12×12 k-mesh for the density of states): 55 to 62 s each on 16 vCPUs (Intel Xeon).", "Of these, the runs added for the analysis of the shells (methods run: r²SCAN) used 15 vCPU-minutes.", "Of these, the runs added for the analysis of the Fermi level (methods run: r²SCAN) used 17 vCPU-minutes.", "A calculation may also rest on runs that weren't added for it."]}}